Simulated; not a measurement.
{"formula": "NbNiRh", "space_group": "Amm2", "property": "optical response and colour of a metal", "method": {"name": "r²SCAN", "program": "dft", "known_error": "In our tests on 21 metals, its reflectance near 633 nm missed the measured one by 4 percentage points in the median, but by 19 to 28 in copper, TiN and AuAl₂, and in an earlier test by 38 in VN."}, "notes": ["The spectrum is that of independent particles, without local fields or spin–orbit coupling. The free electrons' damping isn't calculated, but taken as 0.1 eV. The transitions between bands are smeared by 0.1 eV, and their lifetimes, which would smooth peaks and dips, are left out.", "A reflectance is a flat surface's at normal incidence, and the colour is that of its mirror reflection in daylight. They and ε are means over polarisations. The film is free-standing and has that mean ε, and the sunlight is AM1.5G. The sphere is far smaller than the wavelength, and a value for a range is a mean over photon energy. The dip is the lowest clear local minimum from 390 to 750 nm, and its place is only rough.", "The lowest plasmon is taken as the first energy at which ε₁ rises through zero with an ε₂ under 2, or under 5 if that zero is sharp. The strongest peak of energy loss can lie far higher. Over 8 eV ε₁ often grazes zero, so the plasmon can be many eV wide, and another zero could have counted. Its energy hasn't been tested against measurement."], "structure": {"cell": {"a": 3.895, "b": 3.585, "c": 12.06}, "sites": [["Nb", "2a", 0, 0, 0], ["Nb", "2b", 0.5, 0, 0.1972], ["Ni", "2a", 0, 0, 0.3458], ["Ni", "2b", 0.5, 0, 0.5256], ["Rh", "2a", 0, 0, 0.6768], ["Rh", "2b", 0.5, 0, 0.8569]], "relaxed_in": "r²SCAN", "starting_structure": "a calculated one from the Alexandria database"}, "values": {"unscreened_plasma_energy_of_free_electrons_eV": 3.91, "least_unscreened_plasma_energy_over_polarisations_eV": 2.31, "polarisation_of_plasmon_and_onset": "along b", "lowest_plasmon_eV": 12.16, "interband_onset_eV": null, "reflectance_percent": {"450 nm": 57, "550 nm": 56, "633 nm": 58, "650 nm": 57}, "permittivity_at_633_nm": {"ε1": 9.4, "ε2": 32}, "dip_in_reflectance": {"wavelength_nm": 690, "reflectance_percent": 56}, "interband_ε2": {"0.5 eV": 64, "0.75 eV": 56, "1 eV": 42, "1.25 eV": 34, "1.5 eV": 36, "2 eV": 32, "3 eV": 29, "5 eV": 11}, "colour_CIELAB": {"L*": 80, "a*": 0, "b*": 0, "C*": 1}, "sunlight_absorbed_by_an_opaque_piece_percent": 40, "daylight_through_a_10_nm_film_percent": 14, "width_of_hyperbolic_range_eV": 0.0, "absorption_of_a_small_sphere_in_water_um2_per_um3": {"400 to 700 nm": 8.1, "700 to 1350 nm": 3.7}, "mean_interband_ε2_from_800_to_2500_nm": 46}, "ground_state": {"method": "r²SCAN", "program": "dft", "energy_above_hull_meV_per_atom": 41, "magnetic_order": "none"}, "notes_on_the_results": {"notes": ["The free electrons' plasma energy is 3.91 eV (4.1 along a, 4.9 along b and 2.3 along c). The plasmon is given for light polarised along b, where the crystal conducts best. That polarisation's ε₁ first rises through zero at 0.97 eV, but with an ε₂ of 39 that is too damped to count as a plasmon. The lowest zero that is sharp, or has little loss, is the plasmon at 12.16 eV.", "For light polarised along b, the ε₂ of the transitions between bands is already over 1 at 0.3 eV, the lowest energy that is looked at, so no onset is given. A clear window, in which it stays under 1 just above the plasmon, is looked for only where the plasmon lies under 5 eV.", "At 633 nm, depending on the polarisation, it reflects 56% along a, 56% along b and 61% along c, a contrast of 5 points.", "The absorption of a small sphere of it in water has no strong, clear peak between 0.5 and 5 eV, but rises to 42 μm² per μm³ by 5 eV. The sphere's plasmon needs ε₁ near −3.5 and a small ε₂.", "From 2.64 eV to 3.49 eV, ε₁ is negative for one polarisation and positive for another, and that is the widest of several such stretches. But to count as hyperbolic it has to be larger in size than ε₂ in both, and no such range is 0.05 eV wide. Within that stretch it comes nearest at 3.28 eV, where ε is −8.4 + 21i along a, 0.19 + 30i along b and 5.3 + 25i along c."]}, "run_times": {"this_property": ["r²SCAN single point with independent-particle optics (6 atoms, 672 k-points, 336-point k-mesh for the optics, 107 bands, k·p interpolation between the k-points): 95 s on 4 vCPUs (AMD EPYC)."]}}